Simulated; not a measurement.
{"formula": "KCrF3", "space_group": "I4/mcm", "property": "altermagnetism and spin splitting", "method": {"name": "r²SCAN+U (U = 1 eV on Cr)", "program": "dft", "known_error": "Its classing of a given order agreed with a second analysis for all 137 antiferromagnets in our tests, so it is as sure as the calculated order and structure."}, "notes": ["In the calculated order, spins are opposed in all of the Cr–Cr pairs at 4.00 Å and in none at 4.28 Å. The real crystal's pattern can be another.", "The remaining notes are on the crystal's structure and ground state.", "In our tests on five chlorides and bromides, the gap in r²SCAN with a U was up to 1.5 eV too narrow. We have tested no fluoride, whose gap may be several eV too narrow.", "r²SCAN+U can choose the wrong magnetic order, or give one to a crystal that really has none."], "caution": "The crystal's structure or ground state is in some doubt; see the notes after the results.", "values": {"is_altermagnet": false, "largest_spin_moment_within_a_sphere_μB": 3.1, "best_other_order_less_best_altermagnet_meV_per_magnetic_atom": -38}, "measured": ["Measured on KCrF3 (monoclinic perovskite (I112/m), C2/m): ordered moment 3.34 μB (for Cr, 10 K, neutron powder diffraction).", "Measured on KCrF3 (C2/m): ordered moment 3.34 μB (for Cr, at 10 K, by neutron diffraction, on a polycrystal)."], "structure": {"cell": {"a": 6.055, "c": 8.004}, "sites": [["K", "4a", 0, 0, 0.25], ["Cr", "4d", 0, 0.5, 0], ["F", "4b", 0, 0.5, 0.25], ["F", "8h", 0.2297, 0.7297, 0]], "relaxed_in": "r²SCAN+U (U = 1 eV on Cr)", "starting_structure": "a measured one from the Crystallography Open Database"}, "ground_state": {"method": "r²SCAN+U", "program": "dft", "energy_above_hull_meV_per_atom": 46, "magnetic_order": "antiferromagnetic"}, "notes_on_the_results": {"notes": ["It isn't an altermagnet, since a translation takes one spin's atoms to the other's, which makes the two spins' bands the same at every k-point. Of the orders that were searched, the best altermagnet lies 38 meV per Cr higher. That compares the best order of each sort on the structure and k-points of the search's rougher runs, and so leaves out what each gains by relaxing.", "The remaining notes are on the crystal's structure and ground state.", "The lowest calculated mixture of competing phases rests on the fitted energy of Cr, with which that metal's compounds are usually off by 0.1 eV for each of its atoms, and seldom by over 0.3. Alloys and other metal-rich compounds of Cr are left out in r²SCAN+U, and one of them might lower the mixture."]}}